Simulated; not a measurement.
{"formula": "Nb4O5", "space_group": "P4_2/nmc", "property": "vacancy", "of": {"defect": "Nb vacancy", "charge": 0}, "method": {"name": "r²SCAN supercell, relaxed in a fixed cell", "program": "dft", "known_error": "In 25 pure metals the vacancy's energy was 0.3 eV from the measured one on average and up to 1.1 eV off, and five vacancies other than O's in compounds with a gap were 0.2 to 1.1 eV too low; no alloy or metallic compound was checked, and of magnetic compounds only two oxides, whose O vacancies were 0.3 and 0.9 eV too high."}, "notes": ["It is in an antiferromagnetic supercell of 108 atoms that repeats every 10.6 Å.", "In the compound the chemical potential of Nb is at most its element's, and wherever it is lower, the vacancy costs less by as much.", "Only the neutral defect was calculated, though in a crystal with a gap a charged one may cost less.", "The remaining notes are on the crystal's structure and ground state.", "r²SCAN can choose the wrong magnetic order, or give one to a crystal that really has none."], "caution": "The crystal's structure or ground state is in some doubt; see the notes after the results.", "values": {"formation_energy_with_its_atom_put_in_its_element_eV": 4.15, "the_same_with_no_atom_moved_eV": 5.8, "element_as": "bcc Nb (space group Im-3m)", "change_of_net_moment_muB": 1.0}, "structure": {"origin_choice": 2, "cell": {"a": 6.657, "c": 4.818}, "sites": [["Nb", "8g", 0.25, 0.046, 0.0456], ["O", "2a", 0.75, 0.25, 0.75], ["O", "8f", 0.5365, 0.4635, 0.25]], "relaxed_in": "r²SCAN", "starting_structure": "a measured one from the Crystallography Open Database"}, "ground_state": {"method": "r²SCAN", "program": "dft", "energy_above_hull_meV_per_atom": 14, "magnetic_order": "antiferromagnetic"}, "notes_on_the_results": {"notes": ["Relaxing moves the nearest atoms: 5 O by 0.07 to 0.25 Å outwards.", "The crystal's gap in r²SCAN is 0.30 eV, and the vacancy leaves no level deep in it, and no free electrons or holes.", "A learned potential (PET-OMat) gave DFT its first guess, and found no other low minimum by pushing the atoms around this vacancy. Six further starting structures for DFT had a new bond or two between the vacancy's anions. One of those gave the lowest form, though those anions moved apart again. Also relaxed: the same site from its first guess, 0.03 eV higher (its largest move is O's 0.25 Å).", "The remaining notes are on the crystal's structure and ground state.", "In r²SCAN, a gap as narrow as this crystal's is often half the real one, or less."]}, "run_times": {"this_property": ["The learned potential PET-OMat, relaxations of a supercell with a vacancy (107 atoms, 1 defect position): 36 s on 16 vCPUs (Intel Xeon).", "r²SCAN relaxation in a fixed cell, 8 runs (12 k-points, spin-polarised): from 3.8 min (108 atoms, 5 steps) to 14 min (107 atoms, 19 steps) on 16 vCPUs (AMD EPYC), summing to 70 min.", "r²SCAN single point, 18 runs (107 atoms, spin-polarised): from 2.6 min (12 k-points) to 11 min (45 k-points) on 16 vCPUs (AMD EPYC), summing to 69 min.", "r²SCAN single point (36 atoms, 135 k-points, spin-polarised): 7 s on one H100 GPU.", "r²SCAN single point (36 atoms, 36 k-points, spin-polarised): 34 s on 4 vCPUs (Intel Xeon 6975P-C).", "Together these used 37 vCPU-hours and 7 s of an H100.", "Its runs, timed or not, include those on the perfect crystal, but not any shared ones behind its element's energy."]}}